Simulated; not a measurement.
{"formula": "BaCdAsF", "space_group": "P4/nmm", "property": "refractive index and optical absorption", "method": {"name": "r²SCAN by independent particles, moved to HSE06's gap, without excitons, local fields, phonons or spin–orbit coupling", "program": "dft", "known_error": "In our tests on 54 crystals with direct gaps over 1.2 eV, it missed the refractive index measured below the gap by 3% on average, while Abbe numbers were about a quarter too high, and absorption near the edge was often only half the measured."}, "notes": ["The onsets share the error of HSE06's gap. In our tests on 150 semiconductors to which it gave 1 to 4 eV, HSE06 missed the measured gap by 0.3 eV on average, and was up to about 1 eV too narrow in ionic ones.", "The remaining notes are on the crystal's structure and ground state.", "The gap in r²SCAN is typically 20 to 30% too narrow, by our tests."], "caution": "Some of these results are doubtful; see the notes after them.", "values": {"refractive_index_at_long_wavelengths": 2.73, "electronic_permittivity": 7.45, "refractive_index_at_589_nm": 3.19, "refractive_index_at_589_nm_by_polarisation": {"across c": 3.33, "along c": 2.89}, "birefringence_at_long_wavelengths": 0.183, "birefringence_at_589_nm": 0.445, "abbe_number": null, "onset_of_direct_absorption_at_1_per_μm_eV": 2.02, "onset_above_band_gap_eV": 0.36, "onset_of_direct_absorption_at_10_per_μm_eV": 2.69, "direct_absorption_at_589_nm_per_μm": 2.1, "efficiency_of_an_ideal_solar_cell_0.5_μm_thick_by_direct_absorption_percent": 17.5}, "structure": {"origin_choice": 2, "cell": {"a": 4.426, "c": 9.58}, "sites": [["Ba", "2c", 0.25, 0.25, 0.3467], ["Cd", "2a", 0.75, 0.25, 0], ["As", "2c", 0.25, 0.25, 0.8237], ["F", "2b", 0.75, 0.25, 0.5]], "relaxed_in": "r²SCAN", "starting_structure": "a calculated one from the Materials Project"}, "ground_state": {"method": "r²SCAN", "program": "dft", "energy_above_hull_meV_per_atom": 0, "magnetic_order": "none"}, "notes_on_the_results": {"notes": ["Every transition is moved up by 0.34 eV, which makes the least direct gap 1.65 eV, as in HSE06. That is also its band gap.", "The transition across r²SCAN's least direct gap, at Γ, is forbidden or nearly so: its Kane energy 2|p|²/m is under 0.01 eV. The first transition at that point whose mean Kane energy is 1 eV or more lies 0.34 eV higher.", "Direct absorption that is under 1 per μm, but can still matter in a thick piece, begins at the least direct gap of 1.65 eV.", "Some polarisation reaches 1 per μm at 2.00 eV, and at 2.72 eV all of them do, a spread of 0.72 eV. By axis, it is first reached at 2.00 eV across c and 2.72 eV along c.", "Up to 9 eV, the mean ε₂, smoothed, has a peak of 16 at 3.8 eV.", "Light of 589 nm lies above the direct gap, so the index there is the real part of a complex one, which we haven't tested and which can change fast with the wavelength. The mean index rises by 0.3738 from 656 to 486 nm, for an Abbe number of 5.9, which doesn't count, since the crystal absorbs at or near those wavelengths.", "Sunlight (AM1.5G) offers 24.0 mA/cm² above the band gap of 1.65 eV, of which a film 500 nm thick on a mirror, with no reflection at its front, absorbs 14.2. With only the radiative loss of a perfect absorber with that gap, a film's efficiency would be 17.5%.", "Spin–orbit coupling, which is left out, narrows the band gap by 0.09 eV, and may move the onsets by as much."]}, "run_times": {"this_property": ["HSE06 single point (8 atoms, 72 k-points): 17 s on 16 vCPUs (AMD EPYC).", "r²SCAN single point with independent-particle optics, 2 runs (8 atoms, 100 k-points): 11 s (1 k-point for the optics, 23 empty bands) and 2.0 min (46 empty bands) on 4 vCPUs (AMD EPYC).", "Together these used 13 vCPU-minutes."]}}